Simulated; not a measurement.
{"property": "XPS core-level shifts at a defect", "host": "monoclinic HfO₂", "formula": "HfO2", "space_group": "P2_1/c", "defect": "Ba on a site of Hf next to Ba on a site of Hf", "symbol": "Ba_Hf–Ba_Hf(0)", "charge": 0, "series": ["Core-level shifts of Ba in monoclinic HfO₂", "Core-level shifts of the host's atoms around a guest on a site of Hf next to Ba on a site of Hf in monoclinic HfO₂"], "method": "Every value is calculated by DFT, and not measured, in the plane-wave PAW program VASP 6.6.1. The cell has 144 sites, on a lattice from r²SCAN in our DFT code, with one mean-value k-point, a cutoff of 410 eV and the PAW files Ba_sv, Hf_sv_GW and O. The start is the lowest state of this charge in an earlier search of many sites, shapes and spins, in r²SCAN and HSE06. Its relaxation is in the meta-GGA r²SCAN, as a closed shell. That state's bonds, charges and core levels are used to choose at most three atoms, within 5.5 Å of the defect. On that structure, r²SCAN, the screened hybrid HSE06 and the GGA PBEsol give each one's binding energy as the difference of two total energies (ΔSCF), without and with a whole core hole. Its electron leaves the cell, the valence electrons relax, and the atoms and the other core electrons are held. The hole has no spin, and there is no spin–orbit coupling. Such an energy holds a constant of the PAW file, so only its shift is given, from a reference in the same supercell. Our own code aligns each cell with the perfect one by its far atoms' core levels, and takes out the potential of a charged defect's images, as Kumagai and Oba's point charges (Phys. Rev. B 89, 195205) in the crystal's calculated static permittivity. Bader charges are from critic2, with the smooth valence density summed in the whole density's basins, so they can differ from all-electron ones. The warm-ups start from neutral atoms' density, which in a charged cell draws a harmless warning from VASP's mixer (BRMIX).", "definitions": "A positive shift is to a higher binding energy. It's that between two peaks of one sample, with one Fermi level, in the limit of few defects. A defect that moves the Fermi level also moves all the peaks together, which isn't counted. A charged defect's own potential is counted, with no screening by free carriers or by a nearby defect of the other sign. The initial-state part is from the Kohn–Sham core level in the ground state, and the screening part is the rest, which is negative where the electrons screen the hole better than at the reference. The final state is the one that an SCF with a closed shell reached, and there are no satellites, widths or intensities. Few atoms lie beside a dilute defect, so a shift doesn't show that its peak could be seen. A small v is a vacancy.", "lab_check": "This method missed its lab check, whose mark was a mean miss of 25%. On 36 shifts of a host's atom with one or two known bonds changed, r²SCAN's mean miss was 0.63 eV, or 56% of the measured shifts' mean size (59% in HSE06 and 52% in PBEsol). Of the 34 that were measured at 0.3 eV or more, it gave 33 the right sign and 1 almost no shift, but it gave the smaller shift of Si–H in silicon the wrong sign. All are lines of O, C, Si, Ge or As, so no metal's line was checked, and none was measured at a lone defect in a bulk crystal. They are of the same bond at a surface, at an interface or in a film, where its strain, screening and charge differ. Our shift was too large in 13 of the 14 where our defect was charged (mostly O–H), and too small in 15 of the 22 where it was neutral. On 6 shifts between two forms of a guest, mostly in heavily doped or implanted samples, r²SCAN's mean miss was 2.55 eV (89%), with every sign right. Most of that miss is from two shifts in SiO₂ between forms of opposite charge, which it made about 2.5 times too large.", "known_error": "In our tests in r²SCAN, a cell about twice as large moved 35 shifts at 16 charged defects by a mean 0.02 eV (1.5% of their mean size) and at most 0.08, and 12 shifts at 6 neutral ones by a mean 0.04 eV (6%) and at most 0.15, at a deep defect in silicon. A cutoff of 600 eV with harder PAW files for the light elements moved 20 shifts by a mean 0.01 eV (0.7%). Like atoms' core levels in the perfect cells differ by up to 0.04 eV, and mostly by under 0.01, so a shift of under 0.1 eV means little. Searching 61 defects again, with three times the random moves, found a lower state at 7 of their 183 stable charges (4%).", "notes": ["In our tests on a few gas molecules, this PAW file for Hf, with its frozen core, made Hf 4f shifts from the HfO₂ molecule's line about 0.3 eV (19%) larger than all-electron ΔSCF's in PySCF."], "lines": [{"line": "Ba 3d", "atom": "Ba3", "which": "the defect's own Ba", "neighbours_in_r²SCAN": "10 O at 2.34 to 3.25 Å", "Bader_charge_in_r²SCAN_e": 1.58, "against": "the line of Ba_Hf(-2) in the same crystal", "shift_eV": {"r²SCAN": 2.05, "HSE06": 2.09, "PBEsol": 1.94}, "agreement_between_methods": "The three methods agree on the sign. They span 0.15 eV, or 7% of their mean size.", "parts_in_r²SCAN_eV": {"initial_state": 2.11, "screening": -0.06}, "alignment_and_images_included_in_r²SCAN_eV": 0.36, "reference_sites_in_r²SCAN": [{"neighbours": "7 O at 2.36 to 2.61 Å", "Bader_charge_e": 1.56}]}, {"line": "O 1s", "atom": "O1", "which": "part of the defect itself, on no site of O's own or sharing one", "neighbours_in_r²SCAN": "1 O at 1.46 Å, 2 Hf at 2.04 to 2.64 Å and 2 Ba at 2.59 to 2.65 Å", "Bader_charge_in_r²SCAN_e": -0.75, "against": "the mean line of O's sites in the perfect crystal", "shift_eV": {"r²SCAN": 2.41, "HSE06": 2.52, "PBEsol": 2.3}, "agreement_between_methods": "The three methods agree on the sign. They span 0.22 eV, or 9% of their mean size.", "parts_in_r²SCAN_eV": {"initial_state": 2.29, "screening": 0.12}, "alignment_and_images_included_in_r²SCAN_eV": -0.03, "reference_sites_in_r²SCAN": [{"share": 0.5, "neighbours": "4 Hf at 2.14 to 2.25 Å", "Bader_charge_e": -1.35, "shift_from_the_mean_eV": 0.24}, {"share": 0.5, "neighbours": "3 Hf at 2.04 to 2.14 Å", "Bader_charge_e": -1.29, "shift_from_the_mean_eV": -0.24}]}, {"line": "Hf 4f", "atom": "Hf16", "which": "the Hf whose bonds the defect changes most, or one of several such, which is on or near a site of its own, 2.6 Å from the nearest part of the defect", "neighbours_in_r²SCAN": "8 O at 2.03 to 2.64 Å", "Bader_charge_in_r²SCAN_e": 2.65, "against": "the line of Hf in the perfect crystal", "shift_eV": {"r²SCAN": -0.08, "HSE06": -0.07, "PBEsol": -0.08}, "agreement_between_methods": "The three methods agree that it's within 0.1 eV of zero. They span 0.01 eV.", "parts_in_r²SCAN_eV": {"initial_state": -0.07, "screening": -0.01}, "alignment_and_images_included_in_r²SCAN_eV": -0.03, "reference_sites_in_r²SCAN": [{"neighbours": "7 O at 2.04 to 2.25 Å", "Bader_charge_e": 2.65}]}], "structure_in_r²SCAN": {"shape": "One O lies between the sites, with 1 O at 1.46 Å, 2 Hf at 2.04 to 2.64 Å and 2 Ba at 2.59 to 2.65 Å. One O lies between the sites, with 1 O at 1.46 Å, 2 Hf at 2.04 to 2.64 Å and 2 Ba at 2.59 to 2.65 Å. One Ba lies 0.87 Å from a 7-fold site of Hf, with 10 O at 2.34 to 3.25 Å. One Ba lies 0.87 Å from a 7-fold site of Hf, with 10 O at 2.34 to 3.25 Å. A 3-fold site of O is empty, 3.24 Å from the O, 1.31 Å from the O and 2.50 Å from the Ba. A 3-fold site of O is empty, 1.31 Å from the O, 3.24 Å from the O and 1.38 Å from the Ba. The two empty sites are 2.57 Å apart. The empty site of O is of kind 2 of 2, which has 3 Hf at 2.04 to 2.14 Å in the perfect crystal. The empty site of O is of kind 2 of 2, which has 3 Hf at 2.04 to 2.14 Å in the perfect crystal.", "largest_force_eV_per_Å": 0.03, "nearest_and_most_shifted_atoms": {"columns": "atom, x, y and z (Å from the defect's middle), Bader charge (e), and initial-state shift (eV; Ba 3d, Hf 4f and O 1s) from its own site in the perfect crystal, or for one of the defect's own atoms from its reference", "rows": ["O1 1.717 -1.136 -0.447 -0.75 +2.29", "O2 -1.717 1.136 0.446 -0.75 +2.29", "Ba3 -0.584 -0.254 -1.417 +1.58 +2.11", "Ba4 0.584 0.254 1.417 +1.58 +2.11", "O5 3.051 -1.255 0.142 -0.69 +2.15", "O6 -3.050 1.254 -0.142 -0.69 +2.14", "Hf7 1.755 -2.688 -1.776 +2.59 +0.04", "Hf8 -1.755 2.688 1.776 +2.59 +0.04", "O9 -2.091 -1.460 -2.739 -1.33 -0.37", "O10 2.091 1.460 2.739 -1.33 -0.37", "O11 0.029 -2.029 1.786 -1.29 -0.75", "O12 -0.029 2.029 -1.786 -1.29 -0.75", "O13 3.255 -1.315 -2.586 -1.36 -0.08", "O14 -3.255 1.315 2.586 -1.36 -0.08", "Hf15 3.841 0.288 -1.122 +2.65 -0.07", "Hf16 -3.841 -0.288 1.121 +2.65 -0.07", "O17 -2.835 4.031 2.787 -1.33 +0.63", "O18 2.835 -4.031 -2.787 -1.33 +0.63"]}, "references": {"Ba_Hf(-2)": "One Ba lies on a 7-fold site of Hf, with 7 O at 2.36 to 2.61 Å."}, "primitive_cell_Å": ["5.1136 0.0000 -0.0068", "0.0000 5.1816 0.0000", "-0.8647 0.0000 5.2237"], "supercell_matrix": [[-1, 2, -1], [1, 2, 1], [2, -1, -1]], "nearest_image_Å": 12.4}, "run_times": ["r²SCAN relaxation in VASP, with core levels and a triplet's single point, 2 runs (144 atoms): 1,529 to 2,510 s each on 16 vCPUs (AMD EPYC, Intel Xeon).", "r²SCAN relaxation of the perfect cell in VASP, with core levels and Bader charges (144 atoms): 341 s on 16 vCPUs (AMD EPYC).", "r²SCAN single point in VASP, and its Bader charges in critic2, 3 runs (144 atoms): 237 to 318 s each on 16 vCPUs (AMD EPYC, Intel Xeon).", "r²SCAN single points without a core hole and with each, in VASP, from a semilocal warm-up, 4 runs (144 atoms): 470 to 1,361 s each on 16 vCPUs (AMD EPYC, Intel Xeon).", "HSE06 single point without a core hole, in VASP, from a semilocal warm-up, 3 runs (144 atoms): 1,096 to 2,122 s each on 16 vCPUs (AMD EPYC, Intel Xeon).", "HSE06 single point with a core hole, in VASP, from a semilocal warm-up, 7 runs (144 atoms): 1,254 to 2,184 s each on 16 vCPUs (AMD EPYC, Intel Xeon).", "PBEsol single points without a core hole and with each, in VASP, from a semilocal warm-up, 4 runs (144 atoms): 282 to 1,035 s each on 16 vCPUs (AMD EPYC, Intel Xeon).", "PBEsol single point without a core hole, in VASP, from a semilocal warm-up (144 atoms): 222 s on 16 vCPUs (AMD EPYC)."]}